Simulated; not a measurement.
{"formula": "Y2Rh5Zn2In", "space_group": "P4/mbm", "property": "plasma frequency and Fermi velocity", "method": {"name": "r²SCAN", "program": "The DFT code and BoltzTraP2 26.3.1", "known_error": "In our tests on 28 metals, its plasma frequencies missed the measured ones by 13% in the median and were mostly too high, most of all in the magnets Fe and FeSn, at 1.7 and 2.6 times the measured."}, "notes": ["BoltzTraP2 interpolated the bands from 2750 irreducible k-points. The sums over the Fermi surface are at 300 K, without spin–orbit coupling. The plasma frequency is Drude's, unscreened. All electrons are taken to have one mean free path λ, which isn't calculated. Correlations that make electrons heavier are left out."], "structure": {"cell": {"a": 9.594, "c": 3.66}, "sites": [["Y", "4g", 0.1747, 0.6747, 0], ["Rh", "2c", 0, 0.5, 0.5], ["Rh", "8j", 0.0692, 0.2071, 0.5], ["Zn", "4g", 0.377, 0.877, 0], ["In", "2a", 0, 0, 0]], "relaxed_in": "r²SCAN", "starting_structure": "a calculated one from the Alexandria database"}, "values": {"plasma_frequency_eV": 4.19, "rms_fermi_velocity_1e5_m_per_s": 4.52, "resistivity_times_mean_free_path_1e-16_ohm_m2": 13.5, "lowest_plasma_frequency_eV": 3.14, "highest_plasma_frequency_eV": 5.75, "resistivity_times_mean_free_path_along_best_axis_1e-16_ohm_m2": 7.4, "resistivity_times_mean_free_path_along_worst_axis_1e-16_ohm_m2": 22.8}, "ground_state": {"method": "r²SCAN", "program": "dft", "energy_above_hull_meV_per_atom": 34, "magnetic_order": "none"}, "notes_on_the_results": {"notes": ["The plasma frequency is 3.14 eV in the ab plane and 5.75 along c, with a root mean square of 4.19. On their own k-mesh, these sums have 0.56 states per eV and atom at the Fermi level.", "The resistivity times λ is 22.8 × 10⁻¹⁶ Ω m² in the ab plane and 7.40 along c, with a harmonic mean of 13.5."]}, "run_times": {"this_property": ["r²SCAN single point with band energies, 15 runs (20 atoms, 126 k-points): from 17 s (bands at 36 k-points) to 2.0 min (bands at 688 k-points) on 16 vCPUs, summing to 18 min.", "BoltzTraP2, band interpolation and Boltzmann transport, 6 runs (20 atoms): from 4 s (13 bands, 36 irreducible k-points) to 69 s (14 bands, 2,750 irreducible k-points) on 4 vCPUs (AMD EPYC), summing to 1.7 min.", "Together these used 4.9 vCPU-hours."]}}